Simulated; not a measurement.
{"formula": "Cu3VS4", "space_group": "P-43m", "property": "relaxed structure and ground state", "method": {"name": "r²SCANh", "program": "dft", "in_general": "The crystal is relaxed with density functional theory in a plane-wave PAW code, using r²SCANh, a hybrid of r²SCAN with a tenth of exact exchange, with spin. DFT starts from a learned potential's guess (PET-MAD or PET-OMat) where that lies near the starting structure, and from the starting structure too where the guess goes far. A few collinear magnetic orders are tried wherever a moment survives, and the relaxation keeps the starting symmetry unless such an order lowers it. All this is at 0 K, for perfectly ordered crystals, without zero-point energy, spin–orbit coupling, a Hubbard U or long-range dispersion forces. Here r²SCAN relaxes each crystal first and searches its magnetic orders. r²SCANh then relaxes it again on a coarser k-mesh, and its energy is corrected to the usual mesh by the change that r²SCAN shows between the two. That leaves an error of about 2 meV per atom in an insulator, and up to 20 in a metal. Where both functionals give a crystal no moments and a gap of over 0.15 eV, and r²SCAN shows that the coarser mesh displaces its structure, that is corrected in the same way."}, "values": {"volume_Å3_per_atom": 19.59, "density_g_per_cm3": 3.92, "band_gap_eV": 1.87, "least_direct_gap_eV": 2.21, "magnetic_order": "none"}, "structure": {"cell": {"a": 5.392}, "sites": [["Cu", "3c", 0, 0.5, 0.5], ["V", "1b", 0.5, 0.5, 0.5], ["S", "4e", 0.2654, 0.2654, 0.2654]], "relaxed_in": "r²SCANh", "starting_structure": "a measured one from the Crystallography Open Database", "before_relaxation": {"space_group": "P-43m", "cell": {"a": 5.391}, "sites": [["Cu", "3c", 0, 0.5, 0.5], ["V", "1b", 0.5, 0.5, 0.5], ["S", "4e", 0.2628, 0.2628, 0.2628]]}}, "measured": ["Measured at an unlisted temperature: a = 5.391 Å (Trojer, American Mineralogist 51, 890, 1966; COD 9000142). The relaxed volume is 0.1% larger. In the measured cell, the relaxed fractional coordinates put every atom within 0.03 Å of its measured place."], "notes_on_the_results": {"notes": ["Relaxed Cu₃VS₄: space group P-43m, 8 atoms in the primitive cell, 19.59 Å³ per atom, 3.92 g/cm³", "Neighbours: Cu has 4 S at 2.29 Å and 2 V at 2.70 Å [CuS₄ tetrahedron, angles 103 to 113°]. V has 4 S at 2.19 Å and 6 Cu at 2.70 Å [VS₄ tetrahedron]. S has 1 V at 2.19 Å and 3 Cu at 2.29 Å. The shortest Cu–Cu distance is 3.81 Å.", "Formation energy: −0.754 eV per atom, from fcc Cu (space group Fm-3m), bcc V (space group Im-3m) and orthorhombic S₈ (space group Fddd).", "Magnetism: no moments.", "r²SCAN had relaxed the crystal to 19.43 Å³ per atom.", "Band gap (r²SCANh): 1.87 eV, indirect, from R to X. The least direct gap is 2.21 eV, at a point near k = (0.5, 0.5, 0.14). On this structure r²SCAN's gap is 1.19 eV, and its least direct gap is 1.53 eV. Here k is in the reciprocal axes of the conventional cell."]}, "run_times": {"this_calculation": ["r²SCAN single point, 4 runs (8 atoms): from 2 s (32 k-points) to 9 s (54 k-points, spin-polarised) on 4 vCPUs, summing to 23 s.", "r²SCAN relaxation (8 atoms, 54 k-points, 4 steps): 9 s on 4 vCPUs (AMD EPYC).", "r²SCANh relaxation (8 atoms, 32 k-points, 4 steps): 28 s on 16 vCPUs (AMD EPYC).", "r²SCAN single point with band energies, 3 runs (8 atoms, 54 k-points): from 3 s (bands at 7 k-points) to 7 s (bands at 36 k-points) on 4 vCPUs (AMD EPYC), summing to 16 s.", "r²SCANh single point with band energies (8 atoms, 5×5×5 k-mesh, bands at 4 k-points): 39 s on 16 vCPUs (AMD EPYC).", "Together these used 21 vCPU-minutes."]}}